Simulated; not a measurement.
{"formula": "GeO2", "space_group": "C2", "property": "Seebeck coefficient against doping and temperature", "of": {"carriers": "electrons"}, "method": {"name": "Boltzmann equation at a constant relaxation time, on r²SCAN's bands with spin–orbit coupling", "program": "The DFT code and BoltzTraP2 26.3.1", "known_error": "In our only tests with gaps over 1 eV in r²SCAN, on three oxides and TiCoSb, whose gaps reach 2.2 eV, it fell short of all 14 measured coefficients, typically by a third. Our checks add no k-points between the lines that a note describes, so a value can occasionally be off by several times what they show, above all where many bands cross near an edge, as in a supercell."}, "notes": ["Each mass is that of one parabolic band with as many electrons and the same conductivity or Seebeck coefficient.", "The values without an axis are for grains of all orientations side by side. In so low a symmetry the axes are the conductivity's principal ones, which are found anew at each doping and temperature.", "While one sign of carrier conducts, the coefficient depends on how the relaxation time changes with energy, and not on its length. The second set of values has scattering in proportion to the density of states, which in doped crystals missed measurements by more, nearly always falling short, and sometimes had the wrong sign.", "The highest power factor is sought among the dopings of 10¹⁷ to 10²¹ per cm³ that give the coefficient the carriers' own sign, and leave the Fermi level within 0.5 eV of the gap.", "Doping only moves the Fermi level in the static crystal's bands, which is crude at 10²¹ per cm³. Phonon drag and polarons are left out, and whether the crystal can be so doped or so heated isn't calculated.", "The remaining notes are on the crystal's structure and ground state.", "The gap in r²SCAN is typically 20 to 30% too narrow, by our tests."], "caution": "Some of these results are doubtful; see the notes after them.", "structure": {"cell": {"a": 5.175, "b": 8.785, "c": 8.563, "beta": 93.3}, "sites": [["Ge", "4c", 0.042, 0, 0.1875], ["Ge", "4c", 0.0474, 0.6654, 0.3148], ["O", "2a", 0, 0.0759, 0], ["O", "2b", 0, 0.7378, 0.5], ["O", "4c", 0.0485, 0.809, 0.8172], ["O", "4c", 0.1283, 0.1138, 0.6871], ["O", "4c", 0.1356, 0.505, 0.7393]], "relaxed_in": "r²SCAN", "starting_structure": "a calculated one from the Alexandria database"}, "values": {"net_doping_per_cm3": [1e+18, 1e+19, 1e+20, 1e+21], "seebeck_coefficient_microvolt_per_K": {"300 K": [-400, -210, -67, null], "600 K": [-491, -295, -122, null], "900 K": [-544, -348, -164, null]}, "seebeck_coefficient_with_scattering_by_density_of_states_microvolt_per_K": {"300 K": [-355, -169, -43, null], "600 K": [-443, -249, -85, null], "900 K": [-495, -299, -121, null]}, "seebeck_coefficient_by_axis_microvolt_per_K": {"best conducting": {"300 K": [-400, -210, -67, null], "600 K": [-491, -295, -122, null], "900 K": [-545, -348, -164, null]}, "second": {"300 K": [-400, -210, -67, null], "600 K": [-491, -295, -122, null], "900 K": [-544, -348, -164, null]}, "third": {"300 K": [-400, -210, -67, null], "600 K": [-491, -295, -122, null], "900 K": [-544, -347, -164, null]}}, "conductivity_over_relaxation_time_1e18_per_ohm_m_s": {"300 K": [0.057, 0.57, 5.4, null], "600 K": [0.056, 0.55, 5.3, null], "900 K": [0.054, 0.54, 5.2, null]}, "conductivity_over_relaxation_time_by_axis_1e18_per_ohm_m_s": {"best conducting": {"300 K": [0.062, 0.61, 5.9, null], "600 K": [0.06, 0.6, 5.8, null], "900 K": [0.058, 0.58, 5.7, null]}, "second": {"300 K": [0.055, 0.55, 5.2, null], "600 K": [0.053, 0.53, 5.1, null], "900 K": [0.052, 0.52, 5.0, null]}, "third": {"300 K": [0.055, 0.54, 5.2, null], "600 K": [0.053, 0.53, 5.1, null], "900 K": [0.052, 0.51, 5.0, null]}}, "fermi_level_above_the_conduction_band_bottom_eV": {"300 K": [-0.05, 0.01, 0.15, null], "600 K": [-0.17, -0.04, 0.14, null], "900 K": [-0.3, -0.11, 0.11, null]}, "conductivity_mass_in_electron_masses": {"300 K": [0.49, 0.5, 0.52, null], "600 K": [0.51, 0.51, 0.53, null], "900 K": [0.52, 0.52, 0.54, null]}, "seebeck_mass_in_electron_masses": {"300 K": [0.48, 0.49, 0.49, null], "600 K": [0.49, 0.49, 0.5, null], "900 K": [0.49, 0.5, 0.5, null]}, "highest_power_factor_over_relaxation_time_1e10_W_per_m_K2_s": {"300 K": 2.9, "600 K": 8.0, "900 K": 14}, "doping_at_that_power_factor_per_cm3": {"300 K": 3e+19, "600 K": 9e+19, "900 K": 2e+20}, "seebeck_coefficient_at_that_power_factor_microvolt_per_K": {"300 K": -132, "600 K": -132, "900 K": -136}, "gap_of_these_bands_eV": 4.39}, "ground_state": {"method": "r²SCAN", "program": "dft", "energy_above_hull_meV_per_atom": 82, "magnetic_order": "none"}, "notes_on_the_results": {"notes": ["The bands have a gap of 4.39 eV, against a gap of 4.39 eV without spin–orbit coupling.", "Within 0.3 eV of their bottom, the conduction bands have minima at Γ (one valley).", "The sums count the calculated bands' states within 1.2 eV of the band edges, with BoltzTraP2's limit on the Fermi function's argument (fd._FD_XMAX) set to 60. For the second set, our script finds the mean squared velocity at each energy in bins of 0.005 meV, on up to eight randomly shifted k-meshes.", "BoltzTraP2 interpolated the bands from 1,234 k-points that symmetry leaves distinct, and misses further points near the edges by about 1 meV. The crystal's lattice planes lie up to 8.5 Å apart, so each k-point near a band edge was put on a line of 16 across the zone, at right angles to those planes. As a check, the sums were repeated with lines of half as many, and with a Fourier series that is smoother from one line to the next, each time with other random shifts. That changes the given tables of Seebeck coefficients and conductivities by 3% or less, with a coefficient's size taken as at least 86 μV/K and at most 500.", "A null Seebeck coefficient at one doping is where the Fermi level would lie over 0.5 eV beyond the gap, which wasn't calculated.", "The remaining notes are on the crystal's structure and ground state.", "The crystal lies 82 meV per atom above another structure of this formula, one from the Materials Project in space group P4_2/mnm."]}, "run_times": {"this_property": ["r²SCAN+SOC single point with band energies, 3 runs (12 atoms, 48 k-points): from 13 s (bands at 42 k-points) to 41 s (bands at 116 k-points) on 16 vCPUs, summing to 89 s.", "r²SCAN+SOC single point with band energies, 5 runs (12 atoms, 48 k-points): from 50 s to 2.1 min (both of those: bands at 213 k-points) on 16 vCPUs (Intel Xeon), summing to 7.5 min.", "BoltzTraP2, band interpolation and Boltzmann transport, 3 runs (12 atoms, 26 bands): from 40 s to 63 s (both of those: 1,234 irreducible k-points) on 4 vCPUs (AMD EPYC), summing to 2.5 min.", "BoltzTraP2, band interpolation and search for valleys (12 atoms, 26 bands, 178 irreducible k-points): 3 s on 4 vCPUs (AMD EPYC).", "Together these used 2.6 vCPU-hours."]}}